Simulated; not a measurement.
{"formula": "WFeRh2", "space_group": "I4/mmm", "property": "magnetic ground state among collinear orders", "method": {"name": "r²SCAN", "program": "dft", "known_error": "On metals of V to Ni other than oxides and halides in our tests, it told rightly whether a magnet has a net moment or is an antiferromagnet in 82 of 96, made strong magnets' net moments 14% too large on average, and gave moments to 13 of 22 that have no magnetic order. Its competing phases and elements may have used any of our builds. Put on one zero, their energies agreed within 0.13 meV per atom in nine of ten, but about one magnetic run in fifty ended in another state."}, "notes": ["The moments are spins alone, and a site's is that within a sphere whose radius is about 0.4 of its atom's shortest bond.", "The values with spin–orbit coupling rest on a further run, with no atom moved and the spins started along c. All the others leave it out.", "Moments that are too large can reverse the polarisation's sign, as they do in iron.", "r²SCAN puts the magnetic metals Cr, Fe and Co too low in energy beside many of their compounds, so one that has been made can seem unstable, most of all where that element is among its competing phases.", "In our tests r²SCAN made most magnetic metals' net moments too large, a few by over half. A weak moment can be several times too large, and even a large one may not be real."], "caution": "Some of these results are doubtful; see the notes after them.", "values": {"magnetic_order": "ferromagnetic", "kind_of_order_is_decided_in_this_method": true, "net_moment_μB_per_formula_unit": 2.82, "magnetisation_T": 0.6, "site_moments_μB": {"W": -0.25, "Fe": 2.95, "Rh": 0.15}, "spin_polarisation_at_fermi_level_percent": -27, "with_spin_orbit": {"sizes_of_spin_moments_μB": {"W": 0.24, "Fe": 2.95, "Rh": 0.15}, "net_spin_moment_μB_per_formula_unit": 2.84}, "without_it_on_the_same_k_points": {"sizes_of_spin_moments_μB": {"W": 0.25, "Fe": 2.95, "Rh": 0.15}, "net_spin_moment_μB_per_formula_unit": 2.83}, "list_of_orders": [{"order": "parallel spins", "energy_meV_per_magnetic_atom": 0}, {"order": "spins opposed in none of the Fe–Fe pairs at 3.85 Å, half at 4.61 Å and all at 7.45 Å", "energy_meV_per_magnetic_atom": 11.4}, {"order": "spins opposed in none of the Fe–Fe pairs at 3.85 Å, all at 4.61 Å and none at 7.45 Å", "energy_meV_per_magnetic_atom": 18.1}, {"order": "spins opposed in all of the Fe–Fe pairs at 3.85 Å, half at 4.61 Å and none at 7.45 Å", "energy_meV_per_magnetic_atom": 53}]}, "structure": {"cell": {"a": 3.849, "c": 7.444}, "sites": [["W", "2a", 0, 0, 0], ["Fe", "2b", 0, 0, 0.5], ["Rh", "4d", 0, 0.5, 0.25]], "relaxed_in": "r²SCAN", "starting_structure": "a calculated one from the Alexandria database"}, "ground_state": {"method": "r²SCAN", "program": "dft", "energy_above_hull_meV_per_atom": 55}, "notes_on_the_results": {"notes": ["By their coarse meshes of k-points, the list's energies can be several meV off.", "The polarisation is averaged over about 0.1 eV, and is negative since it favours the minority spin.", "The opposed moments on W are too small to count in the order's name, and over 0.5 μB they would make it ferrimagnetic.", "This is the lowest state found from eight collinear starts. The list's distances and energies, per Fe, are from rougher runs with fewer k-points, on the structure relaxed from parallel spins. With the two compared states relaxed and with the full k-points, the best other state of short period (spins opposed in none of the pairs at 3.85 Å, all at 4.61 Å and none at 7.45 Å) lies 19.1 meV per Fe higher. An order that turns over less often, as with two layers up and two down, or unevenly, as with one spin in four, lies closer to parallel spins, at +12.0 meV per Fe with the full k-points, but isn't counted as the best other state. The list leaves out further states, from +65 up."]}}